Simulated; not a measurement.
{"formula": "HfMn6Sn6", "space_group": "P6/mmm", "property": "surface energy and work function", "of": {"face": "(1 0 -1 0)", "terminations": ["HfMn2Sn2, with 2 Sn at 1.60 Å beneath it as cut", "2 Sn, with 4 Mn at 0.80 Å beneath it as cut"]}, "method": {"name": "r²SCAN on a slab", "program": "dft", "known_error": "In our r²SCAN tests on four faces of Fe and Ni, work functions were 0.25 to 1.0 eV too low, and Fe's mean surface energy matched measurement; other magnets' are untested."}, "notes": ["The slab was started in the crystal's magnetic order, and no other was tried at the face.", "The surface stress is rough: in our test on one face of a metal, it went from 0.8 to 1.9 N/m with the mesh and the thickness.", "The moments are sizes, for each element's outermost atoms, however deep those lie. Each is within a sphere whose radius is about 0.4 of its atom's shortest bond, so a change in that bond at the face changes the value by that alone.", "The cut breaks 15.8 Mn–Sn (2.75 to 2.87 Å), 15.8 Sn–Sn (3.20 to 3.57 Å), 7.9 Mn–Mn (2.77 Å) and 5.9 Hf–Sn (3.20 Å) bonds per nm², for the two new faces together.", "The slab's two sides differ, so its energy and stress are their means, and any pair of numbers is in the order of the terminations.", "The slab is bare and stoichiometric. A learned potential (PET-OMat) chose its cut and starting positions, from which r²SCAN relaxed it, with its middle held. A reconstruction may have been missed, and no other thickness was tried.", "The values leave out spin–orbit coupling.", "The remaining notes are on the crystal's structure and ground state.", "r²SCAN can give a metal moments that are too large, or that the real one lacks, and can choose the wrong order.", "r²SCAN's large moments on Mn made several metals' volumes over 5% too large in our tests."], "values": {"mean_surface_energy_J_per_m2": 0.99, "work_function_eV": [4.13, 4.41], "mean_tensile_surface_stress_averaged_over_directions_N_per_m": 0.9, "outer_atoms_move_out_from_slab_middle_A": [{"Hf": -0.38, "Mn": 0.13, "Sn": 0.19}, {"Sn": {"least": 0.07, "greatest": 0.17}}], "moment_within_spheres_of_topmost_atoms_μB": [{"Mn": 4.15}, {"Mn": 3.81}], "their_moment_within_spheres_in_the_crystal_μB": [{"Mn": 3.59}, {"Mn": 3.59}]}, "structure": {"cell": {"a": 5.544, "c": 9.123}, "sites": [["Hf", "1a", 0, 0, 0], ["Mn", "6i", 0.5, 0, 0.2449], ["Sn", "2c", "1/3", "2/3", 0], ["Sn", "2d", "1/3", "2/3", 0.5], ["Sn", "2e", 0, 0, 0.3279]], "relaxed_in": "r²SCAN", "starting_structure": "a calculated one from the Materials Project", "slab": {"atoms": 78, "thickness_A": 14.4, "surface_cell": {"a": 5.54, "b": 18.25, "gamma": 90.0}}}, "ground_state": {"method": "r²SCAN", "program": "dft", "energy_above_hull_meV_per_atom": 13, "magnetic_order": "antiferromagnetic"}, "notes_on_the_results": {"notes": ["Another cut of this face gives 1.09 J/m², as the mean of its two sides."]}, "run_times": {"this_property": ["The learned potential PET-OMat, first guess at the structure, which DFT may not use (26 atoms): 10 s on 4 vCPUs (Intel Xeon).", "The learned potential PET-OMat, screening and relaxations of candidate slabs, 3 runs (at most 96 atoms): from 52 s (1 face) to 2.1 min (5 faces) on 16 vCPUs (AMD EPYC), summing to 4.2 min.", "r²SCAN relaxation in a fixed cell, 4 runs (spin-polarised, cell with vacuum): from 5 s (26 atoms, 49 k-points, 4 steps) to 15 s (78 atoms, 14 k-points, 6 steps) on one H100 GPU, summing to 41 s.", "r²SCAN relaxation in a fixed cell (78 atoms, 14 k-points, spin-polarised, cell with vacuum, 6 steps): 5.0 min on 16 vCPUs (AMD EPYC).", "r²SCAN single point, 2 runs (26 atoms, spin-polarised): 1.7 min (400 k-points) and 2.5 min (100 k-points, cell with vacuum) on 4 vCPUs (Intel Xeon 6975P-C).", "r²SCAN single point, 6 runs (spin-polarised): from 2.8 min (52 atoms, 60 k-points, cell with vacuum) to 16 min (78 atoms, 30 k-points, cell with vacuum) on 16 vCPUs, summing to 36 min.", "r²SCAN single point (26 atoms, 420 k-points, spin-polarised): 8 s on one H100 GPU.", "Together these used 12 vCPU-hours and 49 s of an H100.", "These runs were for 5 cuts of its faces together."]}}